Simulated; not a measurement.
{"formula": "CoSnO3", "space_group": "R3c", "property": "orbital make-up of the electronic states", "method": {"name": "r²SCAN+U (U = 2.3 eV on Co), with Löwdin's projections of the states", "program": "our DFT code", "known_error": "In our tests on eleven compounds of Cr to Ni, VASP's U, which acts on other orbitals than our DFT code's, gave the d states 1 to 9 points more of the valence edge, in one made the lowest empty state another band's, and moved the d states' centre up by up to 0.4 eV and the anion's p down by up to 0.6 in the five where those were compared, while another choice of orbitals often changes a share by 10 to 60% of itself."}, "notes": ["Our DFT code projects the states on free atoms' orbitals, made orthogonal by Löwdin's method, and our own script averages over energy, so counts and shares are approximate.", "A shell's centre is the mean energy of the middle 80% of its filled states, over all its element's atoms, and its marks are the means around their 10% and 90% points. Its count includes its share of the bonds, so a formally empty shell has one too.", "What a shell has below the lowest energy that is counted, as in the 2s bands of N, O and F, is left out, so its count can be short.", "Energies are from the valence-band top, and states are counted down to −12 eV, or −17 for Sn 5s. A shell may have gaps between its marks, so its centre is a mean and needn't be a level. Weight in a distant band can pull a mark far out, and the centre too.", "The U lowers the filled states of the shell that it acts on and raises the empty ones, so these figures depend on its size.", "The shares of the highest filled and the lowest empty state are means over any states that are degenerate with them. Those within 0.3 eV can differ, since a flatter band nearby can outweigh that state.", "These states are calculated without spin–orbit coupling, which would split Sn 5p.", "The remaining notes are on the crystal's structure and ground state.", "In our tests on oxides, the gap in r²SCAN with a U missed measured ones by 0.5 eV on average, and was about as often too wide as too narrow.", "r²SCAN+U can choose the wrong magnetic order, or give one to a crystal that really has none."], "caution": "Some of these results are doubtful; see the notes after them.", "structure": {"cell": {"a": 5.285, "c": 13.996}, "sites": [["Co", "6a", 0, 0, 0], ["Sn", "6a", 0, 0, 0.2128], ["O", "18b", 0.0382, 0.3601, 0.2796]], "relaxed_in": "r²SCAN+U (U = 2.3 eV on Co)", "starting_structure": "a calculated one from the Alexandria database"}, "values": {"filled_shells": {"Co 3d": {"electrons_per_atom": 7.2, "centre_eV": -2.51, "lower_mark_eV": -5.1, "upper_mark_eV": -0.3}, "Sn 5s": {"electrons_per_atom": 0.6, "centre_eV": -7.22, "lower_mark_eV": -8.5, "upper_mark_eV": -3.8}, "Sn 5p": {"electrons_per_atom": 0.9, "centre_eV": -4.85, "lower_mark_eV": -6.6, "upper_mark_eV": -2.6}, "O 2p": {"electrons_per_atom": 5.1, "centre_eV": -3.3, "lower_mark_eV": -6.2, "upper_mark_eV": -1.1}}, "shares_within_0.3_eV_of_the_valence_band_top_percent": {"Co 3d": 61, "O 2p": 36, "Sn 5p": 1, "the rest": 1}, "shares_within_0.3_eV_of_the_conduction_band_bottom_percent": {"Sn 5s": 37, "O 2p": 17, "Sn 5p": 1, "Co 3d": 1, "the rest": 45}, "shares_of_the_highest_filled_state_percent": {"Co 3d": 59, "O 2p": 39, "Sn 5p": 1, "the rest": 1}, "shares_of_the_lowest_empty_state_percent": {"Sn 5s": 37, "O 2p": 13, "the rest": 49}}, "ground_state": {"method": "r²SCAN+U", "program": "our DFT code", "energy_above_hull_meV_per_atom": 11, "magnetic_order": "antiferromagnetic"}, "notes_on_the_results": {"notes": ["The rest of the states lies in shells that aren't named, such as most elements' outer s, or in no orbital, as between the atoms. At the conduction-band bottom it is so large that the named shells are a poor description. Most metals' empty p shells aren't projected on, so their neighbours' counts and shares take in part of that weight.", "The remaining notes are on the crystal's structure and ground state.", "The electrons with a U may settle in several states, and this is the lowest that a search found in this cell."]}, "run_times": {"this_property": ["Our DFT code, r²SCAN+U single point with density of states (10 atoms, 6×6×6 k-mesh, 13×13×13 k-mesh for the density of states, spin-polarised): 38 s on 16 vCPUs (AMD EPYC)."]}}